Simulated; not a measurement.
{"formula": "Cs2Tl3Sb", "space_group": "C2/c", "property": "Bader charges", "method": {"name": "r²SCAN, with Bader's analysis of the density", "program": "our DFT code", "known_error": "In our tests on over 100 crystals, our DFT code's and VASP's mean charges of an element differed by 0.01 e in the median, and by about 0.3 e at most, in perchlorates, where our DFT code's match a calculation with all the electrons."}, "notes": ["Sites are numbered by element in the order of the structure's list, and are given only where an element's atoms differ by 0.05 e or more.", "A Bader charge is not an oxidation state: in a salt it's usually smaller, and in an alloy it also counts how the atoms share the space.", "Our own script averages the atoms' charges, and gives any maximum of the density on a bond between two like atoms of a non-metal or metalloid to those atoms.", "Electrons between the atoms, as in an electride, count as an atom's unless the density has a maximum there.", "The values leave out spin–orbit coupling."], "structure": {"cell": {"a": 15.021, "b": 8.112, "c": 9.068, "beta": 107.53}, "sites": [["Cs", "8f", 0.1565, 0.0049, 0.0786], ["Tl", "4e", 0, 0.3071, 0.25], ["Tl", "8f", 0.1198, 0.4965, 0.5594], ["Sb", "4e", 0, 0.6864, 0.25]], "relaxed_in": "r²SCAN", "starting_structure": "a calculated one from the Alexandria database"}, "values": {"mean_charges_e": {"Cs": 0.71, "Tl": -0.2, "Sb": -0.82}, "charges_of_unlike_sites_e": {"Tl1": -0.27, "Tl2": -0.17}, "mean_basin_volumes_Å3": {"Cs": 44.4, "Tl": 42.1, "Sb": 48.2}}, "ground_state": {"method": "r²SCAN", "program": "our DFT code", "energy_above_hull_meV_per_atom": 24, "magnetic_order": "none"}, "run_times": {"this_property": ["Our DFT code, r²SCAN single point with Bader charges (12 atoms, 180 k-points): 25 s on 16 vCPUs (Intel Xeon)."]}}